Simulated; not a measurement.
{"formula": "LaCo3Sn2", "space_group": "P6_3/mmc", "property": "orbital make-up of the electronic states", "method": {"name": "r²SCAN, with Löwdin's projections of the states", "program": "our DFT code", "known_error": "In our tests on 61 crystals, our DFT code and VASP agreed within 0.05 eV on a centre and 1 point on a share nine times in ten, but another choice of orbitals often changes a share by 10 to 60% of itself, and typically moves a centre by 0.1 eV, or by 0.3 for an early metal's d and 0.7 for a metal's p."}, "notes": ["Our DFT code projects the states on free atoms' orbitals, made orthogonal by Löwdin's method, and our own script averages over energy, so counts and shares are approximate.", "A shell's centre is the mean energy of the middle 80% of its filled states, over all its element's atoms, and its marks are the means around their 10% and 90% points. Its count includes its share of the bonds, so a formally empty shell has one too.", "Energies are from the Fermi level, and states are counted down to −12 eV, or −17 for La 5d, Sn 5s and Sn 5p. A shell may have gaps between its marks, so its centre is a mean and needn't be a level. Weight in a distant band can pull a mark far out, and the centre too.", "Densities of states are of both spins, and are converged to about 5%, except beside narrow peaks and in dips. Those at the Fermi level are averaged over about 0.1 eV, so beside a steep edge they take in its tail.", "The rest of the states lies in shells that aren't named, such as most elements' outer s, or in no orbital, as between the atoms. Most metals' empty p shells aren't projected on, so their neighbours' counts and shares take in part of that weight.", "The d shell of La is wide enough to take in part of the neighbours' states, so its weight in the filled states and at the Fermi level can be too high.", "The f shell of La is empty in the free atom, so its count is mixed in from other states, and its weight in the filled states and at the Fermi level depends much on the projection.", "These states are calculated without spin–orbit coupling, which would split Sn 5p.", "The remaining notes are on the crystal's structure and ground state.", "r²SCAN puts the magnetic metals Cr, Fe and Co too low in energy beside many of their compounds, so one that has been made can seem unstable, most of all where that element is among its competing phases.", "r²SCAN can give a metal moments that are too large, or that the real one lacks, and can choose the wrong order."], "caution": "The crystal's structure or ground state is in some doubt; see the notes after the results.", "values": {"filled_shells": {"La 5d": {"electrons_per_atom": 2.3, "centre_eV": -2.24, "lower_mark_eV": -6.5, "upper_mark_eV": -0.4}, "La 4f": {"electrons_per_atom": 0.2, "centre_eV": -1.47, "lower_mark_eV": -4.4, "upper_mark_eV": -0.2}, "Co 3d": {"electrons_per_atom": 7.8, "centre_eV": -2.58, "lower_mark_eV": -4.5, "upper_mark_eV": -0.8}, "Sn 5s": {"electrons_per_atom": 1.4, "centre_eV": -7.98, "lower_mark_eV": -9.5, "upper_mark_eV": -4.0}, "Sn 5p": {"electrons_per_atom": 3.0, "centre_eV": -3.07, "lower_mark_eV": -5.4, "upper_mark_eV": -1.0}}, "states_at_the_fermi_level_per_eV_per_atom": 0.76, "mean_states_per_eV_per_atom_in_ranges_from_the_fermi_level": {"−1.5 to 0 eV": 0.86, "−0.3 to 0 eV": 0.54, "0 to 0.3 eV": 0.91, "0 to 1.5 eV": 0.94}, "shares_at_the_fermi_level_percent": {"Co 3d": 62, "La 5d": 18, "Sn 5p": 12, "La 4f": 2, "Sn 5s": 1, "the rest": 5}, "states_at_the_fermi_level_per_eV_per_atom_of_its_element": {"La 5d": 0.82, "La 4f": 0.092, "Co 3d": 0.94, "Sn 5s": 0.024, "Sn 5p": 0.27}}, "structure": {"cell": {"a": 4.19, "c": 15.451}, "sites": [["La", "2b", 0, 0, 0.25], ["Co", "2a", 0, 0, 0], ["Co", "4f", "1/3", "2/3", 0.0525], ["Sn", "4f", "1/3", "2/3", 0.6112]], "relaxed_in": "r²SCAN", "starting_structure": "a guess, made by putting other elements into a known structure and scaling its cell"}, "ground_state": {"method": "r²SCAN", "program": "our DFT code", "energy_above_hull_meV_per_atom": 184, "magnetic_order": "antiferromagnetic", "kind_of_order_is_decided_in_this_method": false}, "notes_on_the_results": {"notes": ["Within 1.5 eV of the Fermi level the density of states, per eV and atom and averaged over about 0.1 eV, is highest (1.41) at +0.85 eV. It stays above half of that from −0.03 to +1.13 eV. Within 1.5 eV of the Fermi level it is lowest (0.48) at −0.20 eV.", "The remaining notes are on the crystal's structure and ground state.", "The magnetic order is undecided, since the lowest states are too close to rank with confidence."]}, "run_times": {"this_property": ["Our DFT code, r²SCAN single point with density of states (12 atoms, 300 k-points, 1,620-point k-mesh for the density of states, spin-polarised): 85 s on 16 vCPUs (Intel Xeon)."]}}